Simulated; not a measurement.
{"formula": "AgF", "space_group": "Fm-3m", "property": "the band gap in LAK, TASK, mTASK or HLE17, semilocal stand-ins for a hybrid", "method": {"name": "a meta-GGA made for gaps, starting from the crystal as relaxed in r²SCAN", "program": "VASP 6.6.1", "settings": {"functional": "mTASK"}, "run_in": "mTASK", "in_general": "Each meta-GGA is self-consistent on the ground state's structure and magnetic order, without spin–orbit coupling. In our tests against measured gaps, mean errors for s–p semiconductors and wide-gap insulators were: TASK +0.1 and −0.5 eV, mTASK +0.4 and +0.5, LAK −0.2 and −2.4, HLE17 −0.3 and −1.7, and r²SCAN −0.6 and −2.5. All were low for oxides with empty d shells, and TASK averaged −0.7 in oxides and fluorides. VASP gives the levels, and our own scripts find the band edges. Any check in GPAW calls Libxc through a wrapper of our own for LAK and HLE17, and makes some of its PAW files afresh."}, "structure": {"cell": {"a": 4.921}, "sites": [["Ag", "4a", 0, 0, 0], ["F", "4b", 0.5, 0.5, 0.5]], "relaxed_in": "r²SCAN", "starting_structure": "a measured one from the Crystallography Open Database"}, "values": {"band_gap_in_mTASK_in_eV": 1.26, "excess_of_the_least_direct_gap_over_the_band_gap_in_mTASK_in_eV": 1.48}, "notes_on_the_results": {"notes": ["Band gap in mTASK, by VASP, on the structure that r²SCAN gave: 1.26 eV, indirect, from L to Γ. The least direct gap is 2.74 eV, at Γ.", "Band gap in r²SCAN itself, by our DFT code in the ground state: none, or under 0.05 eV, as the valence and conduction bands touch or nearly do. The valence bands' top is at L, and the conduction bands' bottom at Γ."]}, "run_times": {"this_calculation": ["VASP, mTASK ground state and band-edge search (2 atoms, 9×9×9 k-mesh): 40 s on 16 vCPUs (AMD EPYC)."]}}